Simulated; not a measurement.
{"series": "Binding of C₂H₄NO₂⁻, to give M(II) with 3 × glycinate, at a net charge of −1", "what_changes": "the element M", "about": "These values are gathered from the members' own records, and the series may have further members that aren't given here. A pair of members is compared in the methods that have both. The methods disagree on it if two put it in opposite orders, each by more than any stated margin, and it's otherwise too close to tell if one is within that margin. Signs are counted likewise. A percentage is null where the mean size is within the margin. Agreement between methods doesn't show that they're right.", "quantities": [{"quantity": "log₁₀ K of binding, with 12 outer waters", "methods_and_checks": ["Single points in def2-TZVPD and SMD water, with any CCSD(T) in a local approximation (DLPNO) and near its basis limit, on B3LYP-D4's structures and vibrations of the lowest forms that a learned potential proposed, at 25 °C. Any CCSD(T) has ωB97M-V's outer waters. All methods share their arrangements, which scatter by about 6 kJ/mol a solute, so small differences between members may be chance. Against 553 binding constants that were measured, or follow from measured constants, ωB97M-V's values with 12 outer waters were 2.5 powers of ten off on average (50% of their mean size), with a mean error of +1.8. The other methods' average misses were: PBE0-D3(BJ) 3.3, r²SCAN-D4 2.9, CCSD(T) 2.5 (on 131). Between like-charged cases that differ only in the ion or the ligand, the 2741 changes were off by 67% of their measured mean size, and 92% of the 1754 of a power of ten or more had the right sign. Within one oxidation state, the 2708 changes were off by 67% of their measured mean size, and 92% of the 1736 of a power of ten or more had the right sign. The check of ωB97M-V, whose marks were 2 powers of ten, 50% and 85%, was missed."], "members": [{"member": "Co", "note": "[Co(C₂H₄NO₂)₂(H₂O)₂] + C₂H₄NO₂⁻ ⇌ [Co(C₂H₄NO₂)₃]⁻ + 2 H₂O.", "ωB97M-V": 3.7, "PBE0-D3(BJ)": 3.8, "r²SCAN-D4": 2.7}, {"member": "Ni", "note": "[Ni(C₂H₄NO₂)₂(H₂O)₂] + C₂H₄NO₂⁻ ⇌ [Ni(C₂H₄NO₂)₃]⁻ + 2 H₂O.", "ωB97M-V": 7.8, "PBE0-D3(BJ)": 7.8, "r²SCAN-D4": 6.7}, {"member": "Cu", "note": "[Cu(C₂H₄NO₂)₂(H₂O)₂] + C₂H₄NO₂⁻ ⇌ [Cu(C₂H₄NO₂)₃]⁻ + 2 H₂O.", "ωB97M-V": -0.1, "PBE0-D3(BJ)": 1.7, "r²SCAN-D4": 0.7}, {"member": "Zn", "note": "[Zn(C₂H₄NO₂)₂(H₂O)₂] + C₂H₄NO₂⁻ ⇌ [Zn(C₂H₄NO₂)₃]⁻ + 2 H₂O.", "ωB97M-V": 4.4, "PBE0-D3(BJ)": 4.8, "r²SCAN-D4": 3.1}], "agreement": {"margin": 0.5, "all methods": {"on_each_member's_sign": {"agree": 3, "disagree": 0, "too_close_to_tell": 1}, "on_each_pair's_order": {"agree": 5, "disagree": 0, "too_close_to_tell": 1}}, "PBE0-D3(BJ) against ωB97M-V": {"on_each_member's_sign": {"agree": 3, "disagree": 0, "too_close_to_tell": 1}, "on_each_pair's_order": {"agree": 6, "disagree": 0}, "mean_difference": 0.575, "mean_absolute_difference_as_percent_of_the_mean_size": 14.4, "mean_absolute_difference_in_changes_between_members_as_percent_of_their_mean_size": 23.4}, "r²SCAN-D4 against ωB97M-V": {"on_each_member's_sign": {"agree": 3, "disagree": 0, "too_close_to_tell": 1}, "on_each_pair's_order": {"agree": 5, "disagree": 0, "too_close_to_tell": 1}, "mean_difference": -0.65, "mean_absolute_difference_as_percent_of_the_mean_size": 26.2, "mean_absolute_difference_in_changes_between_members_as_percent_of_their_mean_size": 26.2}}}, {"quantity": "log₁₀ K of binding, with no outer waters", "methods_and_checks": ["Single points in def2-TZVPD and SMD water, with any CCSD(T) in a local approximation (DLPNO) and near its basis limit, on B3LYP-D4's structures and vibrations of the lowest forms that a learned potential proposed, at 25 °C. Each species' form was chosen by ωB97M-V, allowing for outer waters, and so needn't be its lowest without them, or in another method. Against 553 binding constants that were measured, or follow from measured constants, ωB97M-V's values with no outer waters were 9.3 powers of ten off on average (185% of their mean size), with a mean error of +9.3. The other methods' average misses were: PBE0-D3(BJ) 10.0, r²SCAN-D4 10.1, LC-ωPBE-D3(BJ) 10.4, CCSD(T) 9.1 (on 188). Between like-charged cases that differ only in the ion or the ligand, the 2741 changes were off by 121% of their measured mean size, and 93% of the 1754 of a power of ten or more had the right sign. Within one oxidation state, the 2708 changes were off by 120% of their measured mean size, and 93% of the 1736 of a power of ten or more had the right sign. The check of ωB97M-V, whose marks were 2 powers of ten, 50% and 85%, was missed."], "members": [{"member": "Co", "note": "[Co(C₂H₄NO₂)₂(H₂O)₂] + C₂H₄NO₂⁻ ⇌ [Co(C₂H₄NO₂)₃]⁻ + 2 H₂O.", "ωB97M-V": 9.4, "PBE0-D3(BJ)": 9.8, "r²SCAN-D4": 9.5, "LC-ωPBE-D3(BJ)": 10.7}, {"member": "Ni", "note": "[Ni(C₂H₄NO₂)₂(H₂O)₂] + C₂H₄NO₂⁻ ⇌ [Ni(C₂H₄NO₂)₃]⁻ + 2 H₂O.", "ωB97M-V": 9.5, "PBE0-D3(BJ)": 9.9, "r²SCAN-D4": 9.6, "LC-ωPBE-D3(BJ)": 11.0}, {"member": "Cu", "note": "[Cu(C₂H₄NO₂)₂(H₂O)] + C₂H₄NO₂⁻ ⇌ [Cu(C₂H₄NO₂)₃]⁻ + H₂O.", "ωB97M-V": 1.9, "PBE0-D3(BJ)": 2.1, "r²SCAN-D4": 2.1, "LC-ωPBE-D3(BJ)": 2.7}, {"member": "Zn", "note": "[Zn(C₂H₄NO₂)₂(H₂O)₂] + C₂H₄NO₂⁻ ⇌ [Zn(C₂H₄NO₂)₃]⁻ + 2 H₂O.", "ωB97M-V": 8.5, "PBE0-D3(BJ)": 8.8, "r²SCAN-D4": 8.3, "LC-ωPBE-D3(BJ)": 9.7}], "agreement": {"margin": 0.5, "all methods": {"on_each_member's_sign": {"agree": 4, "disagree": 0}, "on_each_pair's_order": {"agree": 5, "disagree": 0, "too_close_to_tell": 1}}, "PBE0-D3(BJ) against ωB97M-V": {"on_each_member's_sign": {"agree": 4, "disagree": 0}, "on_each_pair's_order": {"agree": 5, "disagree": 0, "too_close_to_tell": 1}, "mean_difference": 0.325, "mean_absolute_difference_as_percent_of_the_mean_size": 4.4, "mean_absolute_difference_in_changes_between_members_as_percent_of_their_mean_size": 3.0}, "r²SCAN-D4 against ωB97M-V": {"on_each_member's_sign": {"agree": 4, "disagree": 0}, "on_each_pair's_order": {"agree": 5, "disagree": 0, "too_close_to_tell": 1}, "mean_difference": 0.05, "mean_absolute_difference_as_percent_of_the_mean_size": 2.0, "mean_absolute_difference_in_changes_between_members_as_percent_of_their_mean_size": 5.1}, "LC-ωPBE-D3(BJ) against ωB97M-V": {"on_each_member's_sign": {"agree": 4, "disagree": 0}, "on_each_pair's_order": {"agree": 5, "disagree": 0, "too_close_to_tell": 1}, "mean_difference": 1.2, "mean_absolute_difference_as_percent_of_the_mean_size": 16.4, "mean_absolute_difference_in_changes_between_members_as_percent_of_their_mean_size": 9.3}}}, {"quantity": "the product's shortest bond from the centre to that ligand, in Å", "methods_and_checks": ["B3LYP-D4 in C-PCM water, with no outer waters. Each species' form was chosen by ωB97M-V, allowing for outer waters, and so needn't be its lowest without them, or in another method."], "members": [{"member": "Co", "note": "In [Co(C₂H₄NO₂)₃]⁻.", "B3LYP-D4": 2.124}, {"member": "Ni", "note": "In [Ni(C₂H₄NO₂)₃]⁻.", "B3LYP-D4": 2.099}, {"member": "Cu", "note": "In [Cu(C₂H₄NO₂)₃]⁻.", "B3LYP-D4": 2.02}, {"member": "Zn", "note": "In [Zn(C₂H₄NO₂)₃]⁻.", "B3LYP-D4": 2.149}]}]}